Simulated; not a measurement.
{"formula": "CeZrN2Te", "space_group": "P2_1/m", "property": "band gap", "method": {"name": "HSE06, without phonons or spin–orbit coupling, but for the values that name the coupling", "program": "dft", "known_error": "In our three tests on gaps that end in an empty f level, HSE06 without spin–orbit coupling lay 0 to 1.1 eV above the measured optical gap."}, "notes": ["The change that spin–orbit coupling makes to the gap is from HSE06 made self-consistent with it.", "Coordinates of k are in the reciprocal axes of the conventional cell."], "structure": {"cell": {"a": 6.821, "b": 4.037, "c": 7.677, "beta": 108.51}, "sites": [["Ce", "2e", 0.1729, 0.25, 0.4249], ["Zr", "2e", 0.1377, 0.25, 0.9134], ["N", "2e", 0.9819, 0.25, 0.6255], ["N", "2e", 0.9894, 0.25, 0.1154], ["Te", "2e", 0.5424, 0.25, 0.2357]], "relaxed_in": "r²SCAN", "starting_structure": "a calculated one from the Alexandria database"}, "values": {"band_gap_eV": 1.13, "gap_type": "indirect", "valence_top_at": "zone-boundary point k = (0.5, 0, −0.5)", "conduction_bottom_at": "zone-boundary point k = (0, 0.5, 0)", "least_direct_gap_eV": 1.17, "least_direct_gap_at": "zone-boundary point k = (0.5, 0, −0.5)", "band_gap_with_spin_orbit_eV": 1.05, "gap_type_with_spin_orbit": "indirect, but nearly direct", "least_direct_gap_with_spin_orbit_eV": 1.06}, "ground_state": {"method": "r²SCAN", "program": "dft", "energy_above_hull_meV_per_atom": 21, "band_gap_eV": 0.49, "band_gap_with_spin_orbit_eV": 0.43, "magnetic_order": "none"}, "run_times": {"this_property": ["HSE06 single point with band energies, 2 runs (10 atoms): 40 s (24 k-points, bands at 2 k-points) and 75 s (80 k-points, bands at 5 k-points) on 16 vCPUs.", "HSE06+SOC single point with band energies (10 atoms, 24 k-points, bands at 2 k-points): 2.5 min on 16 vCPUs (AMD EPYC).", "Together these used 70 vCPU-minutes."]}}